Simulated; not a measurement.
{"formula": "Na4BeAlSi4O12Cl", "space_group": "I-4", "property": "second-order optical susceptibility", "method": {"name": "r²SCAN perturbation theory to third order, for the electrons at low frequency with the ions held", "program": "The DFT code, with our own scripts for the figures over directions", "known_error": "In our tests on 17 crystals with gaps over 1.5 eV in r²SCAN, a main entry was typically 15% from the one measured with infrared light and at worst 3 times it, in NaNO₂, and small entries were far rougher."}, "notes": ["The response has local fields but no excitons, and keeps r²SCAN's own gap, which is about 5.3 eV on its k-mesh, though a mesh can miss the band edges.", "d is half of χ⁽²⁾, in Voigt's notation with x, y and z along a, b and c. Symmetry, and Kleinman's at low frequency, gives the entries that aren't listed, and all change sign in the inverted crystal.", "A powder's d is Kurtz and Perry's root mean square over orientations, which ignores phase matching. The largest d is a size, without its sign.", "Miller's ratio is the powder's d over the cube of the mean linear susceptibility.", "The remaining notes are on the crystal's structure and ground state.", "The gap in r²SCAN is typically 20 to 30% too narrow, by our tests."], "caution": "The crystal's structure or ground state is in some doubt; see the notes after the results.", "structure": {"cell": {"a": 8.623, "c": 8.869}, "sites": [["Na", "8g", 0.1543, 0.3015, 0.0677], ["Be", "2a", 0, 0, 0], ["Al", "2b", 0, 0, 0.5], ["Si", "8g", 0.0141, 0.2464, 0.7541], ["O", "8g", 0.0385, 0.8474, 0.8992], ["O", "8g", 0.0783, 0.1476, 0.6125], ["O", "8g", 0.1329, 0.6508, 0.6909], ["Cl", "2c", 0, 0.5, 0.25]], "relaxed_in": "r²SCAN", "starting_structure": "a measured one from the Crystallography Open Database"}, "values": {"powder_d_pm_per_V": 0.32, "largest_d_with_pump_and_harmonic_polarised_alike_pm_per_V": 0.44, "light_polarised_for_that_d": "at θ = 55° from z and φ = 42° from x", "d_pm_per_V": {"d14": 0.38, "d31": 0.05}, "refractive_indices_for_light_polarised": {"across c": 1.498, "along c": 1.501}, "miller_ratio_pm_per_V": 0.166}, "measured": ["Measured: refractive index 1.496 (tugtupite, at 589 nm, in the basal plane).", "Measured: refractive index 1.502 (tugtupite, at 589 nm, along c).", "Measured: refractive index 1.5 (tugtupite, at 589 nm, along c, translucent faceted specimens)."], "ground_state": {"method": "r²SCAN", "program": "dft", "energy_above_hull_meV_per_atom": 0, "magnetic_order": "none"}, "notes_on_the_results": {"notes": ["The remaining notes are on the crystal's structure and ground state.", "Learned potentials relaxed some other structures of this formula and put them higher, and DFT didn't calculate them, so one may still be lower."]}, "run_times": {"this_property": ["r²SCAN DFPT Raman tensors and χ⁽²⁾ with their ground state (23 atoms, 2×2×2 k-mesh, 3×3×3 k-mesh for the density and further k-points of its own for the field's response): 29 s on 16 vCPUs (AMD EPYC)."]}}